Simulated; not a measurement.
{"formula": "Rb2PtCl6", "space_group": "Fm-3m", "property": "point defect", "of": {"defect": "Cl vacancy"}, "method": {"name": "HSE06 supercell at one k-point, with the atoms held where r²SCAN+rVV10 left them after a search in PBEsol, and corrected for its size", "program": "VASP 6.6.1, with our DFT code for the band gap and the permittivities, and pydefect 0.10.1 for the correction", "known_error": "Seven anion vacancies' levels were 0.5 eV from measured ones on average."}, "notes": ["Charges from +1 to −1 were calculated, in a supercell of 54 atoms whose images lie 12.0 Å apart. There, at one mean-value k-point, away from Γ, VASP relaxed five defect structures with PBEsol, and then, with r²SCAN+rVV10, the best at each charge that the defect held. A relaxation stops, often at its first step in the second functional, once it is predicted to gain under 4 meV more in the first or 8 meV in the second, and that gain is counted. One that runs out of steps may have up to 50 meV left. The size correction (after Kumagai and Oba) uses a static permittivity of 5.4.", "The remaining notes are on the crystal's structure and ground state.", "In our tests on compounds of Rh, Ir, Pd, Pt or Au with oxygen or a halogen, the gap in r²SCAN+rVV10 was typically 30 to 50% narrower than HSE06's, which may itself be too wide.", "With spin–orbit coupling a gap in r²SCAN+rVV10 is usually too narrow, so it needn't be nearer the real one than the gap without."], "caution": "Some of these results are doubtful; see the notes after them.", "structure": {"cell": {"a": 9.824}, "sites": [["Rb", "8c", 0.25, 0.25, 0.25], ["Pt", "4a", 0, 0, 0], ["Cl", "24e", 0.2374, 0, 0]], "relaxed_in": "r²SCAN+rVV10", "starting_structure": "a measured one from the Crystallography Open Database"}, "values": {"host_band_gap_eV": 3.15, "stable_charges": [1, 0, -1], "transition_levels": [{"charges": "+1/0", "above_valence_band_eV": 1.03, "below_conduction_band_eV": 2.12}, {"charges": "0/-1", "above_valence_band_eV": 2.99, "below_conduction_band_eV": 0.16}]}, "ground_state": {"method": "r²SCAN+rVV10", "program": "our DFT code", "energy_above_hull_meV_per_atom": 0, "magnetic_order": "none"}, "notes_on_the_results": {"notes": ["VASP then ran HSE06 on three of the defect's structures and on the perfect cell, with the atoms held. Those are the states that were stable in r²SCAN or might become so, and the hybrid hasn't tested any other charge. The valence-band top is the perfect cell's highest level, moved by r²SCAN's step from its k-point to the true top, and the gap of 3.2 eV is HSE06's by our DFT code. These values leave out spin–orbit coupling, which narrows the ground state's gap by 0.14 eV.", "As the Fermi level rises through the gap, the defect's charge goes from +1 to 0, then −1. (+1/0) lies 1.03 eV above the valence-band top and 2.12 eV below the conduction-band bottom. (0/−1) lies 2.99 eV above the valence-band top and 0.16 eV below the conduction-band bottom.", "Counting from the valence-band top, the study from r²SCAN+rVV10's energies, in the same gap, has (+1/0) at 1.09 eV; (0/−1) at 2.95 eV.", "At a charge of +1, its nearest Pt (at first 2.33 Å away) moves about 0.1 Å outwards. At a charge of 0, with one unpaired electron and 92% of the atoms' spin on one Pt and one Cl, its nearest Pt (at first 2.33 Å away) moves about 0.05 Å inwards. At a charge of −1, its nearest Pt (at first 2.33 Å away) moves about 0.25 Å inwards.", "In the study in r²SCAN, the last electron at a charge of −1 is bound hardly more deeply, if at all, than one that traps itself in the perfect crystal, which gains 0.26 eV with its self-interaction avoided. So it may belong or pass to the host, and that charge may not be stable. In such a compound of Pt, HSE06's gap may be too wide as well as too narrow, and the levels' depths err with it."]}, "run_times": {"this_property": ["Our DFT code, r²SCAN single point, 2 runs (9 atoms): 5 s (4×4×4 k-mesh) and 9 s (6×6×6 k-mesh) on 4 vCPUs (AMD EPYC).", "Our DFT code, r²SCAN single point with band energies, 2 runs (9 atoms, 4×4×4 k-mesh): 6 s (bands at 3 k-points) and 9 s (bands at 20 k-points) on 4 vCPUs (AMD EPYC).", "Our DFT code, HSE06 single point (9 atoms, 4×4×4 k-mesh): 18 s on 16 vCPUs (AMD EPYC).", "Our DFT code, r²SCAN single point with band energies (9 atoms, 5×5×5 k-mesh, bands at 4 k-points): 9 s on 4 vCPUs (AMD EPYC).", "Our DFT code, r²SCAN DFPT Γ-point phonons, permittivity and Born charges with their ground state (9 atoms, 4×4×4 k-mesh, further k-points of its own for the field's response): 18 s on 16 vCPUs (AMD EPYC).", "pydefect, finite-size charge corrections, 6 runs: 2 to 3 s each on 4 vCPUs, summing to 14 s.", "Its runs, timed or not, include those on the perfect crystal, and the semilocal search for the defect's structures."]}}